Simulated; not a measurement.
{"formula": "Bi3In4S10", "space_group": "P-1", "property": "point defect", "of": {"defect": "S vacancy", "site": ["S", "2i", 0.3686, 0.5193, 0.8976]}, "method": {"name": "DD-RSH-CAM supercell at one k-point, with the atoms held where r²SCAN left them after a search in PBEsol, and corrected for its size", "program": "VASP 6.6.1, with our DFT code for the band gap and the permittivities, and pydefect 0.10.1 for the correction", "known_error": "Seven anion vacancies' levels were 0.2 eV from measured ones on average."}, "notes": ["Charges from +4 to −2 were calculated, in a supercell of 136 atoms whose images lie 14.0 Å apart. There, at one mean-value k-point, away from Γ, VASP relaxed 24 defect structures with PBEsol, and then, with r²SCAN, the best at each charge that the defect held. A relaxation stops, often at its first step in the second functional, once it is predicted to gain under 4 meV more in the first or 8 meV in the second, and that gain is counted. One that runs out of steps may have up to 50 meV left. The size correction (after Kumagai and Oba) uses a static permittivity of 32 to 62 by axis. Of three sites it is on the one that is lowest at a charge of 0, by 0.44 and 0.74 eV in PBEsol. Its other charges were started only there, and on another site its levels may differ. Of the 40 sites that S has, only three were calculated.", "VASP then ran DD-RSH-CAM on seven of the defect's structures and on the perfect cell, with the atoms held. Those are the states that were stable in r²SCAN or might become so, and the hybrid hasn't tested any other charge. The valence-band top is the perfect cell's highest level, moved by r²SCAN's step from its k-point to the true top, and the gap of 1.6 eV is DD-RSH-CAM's by our DFT code. These values leave out spin–orbit coupling, which narrows the ground state's gap by 0.28 eV. DD-RSH-CAM's share of exact exchange falls from 100% at short range to 10% at long range, which is the inverse of the crystal's electronic permittivity, and is half way between at 0.4 Å.", "Only the nearest neighbours are listed, so longer bonds may be left out.", "The remaining notes are on the crystal's structure and ground state.", "Without spin–orbit coupling, the gap in r²SCAN of a compound of Pb, Bi or Po can be far wider than the real one, as it is in PbTe and Bi₂Te₃.", "With spin–orbit coupling a gap in r²SCAN is usually too narrow, so it needn't be nearer the real one than the gap without."], "caution": "Some of these results are doubtful; see the notes after them.", "values": {"host_band_gap_eV": 1.63, "stable_charges": [4, 0, -2], "further_charges_may_be_stable": true, "transition_levels": [{"charges": "+4/0", "above_valence_band_eV": 0.78, "below_conduction_band_eV": 0.85}, {"charges": "0/-2", "above_valence_band_eV": 1.03, "below_conduction_band_eV": 0.61}]}, "structure": {"cell": {"a": 7.705, "b": 11.677, "c": 17.923, "alpha": 82.18, "beta": 89.96, "gamma": 89.96}, "sites": [["Bi", "2i", 0.0764, 0.247, 0.1163], ["Bi", "2i", 0.1242, 0.4443, 0.8117], ["Bi", "2i", 0.1271, 0.3099, 0.3659], ["Bi", "2i", 0.3276, 0.751, 0.8837], ["Bi", "2i", 0.3748, 0.5397, 0.1894], ["Bi", "2i", 0.3763, 0.6893, 0.6342], ["In", "2i", 0.1254, 0.0892, 0.7618], ["In", "2i", 0.125, 0.4026, 0.5798], ["In", "2i", 0.1248, 0.957, 0.4153], ["In", "2i", 0.1286, 0.8754, 0.0598], ["In", "2i", 0.3745, 0.0435, 0.5842], ["In", "2i", 0.375, 0.5993, 0.4199], ["In", "2i", 0.3759, 0.9161, 0.2372], ["In", "2i", 0.3786, 0.1277, 0.9457], ["S", "2i", 0.1198, 0.2622, 0.9715], ["S", "2i", 0.1198, 0.4789, 0.1022], ["S", "2i", 0.1225, 0.0453, 0.2725], ["S", "2i", 0.1244, 0.6678, 0.7405], ["S", "2i", 0.1252, 0.1859, 0.6188], ["S", "2i", 0.125, 0.6173, 0.5235], ["S", "2i", 0.1253, 0.8974, 0.5603], ["S", "2i", 0.1249, 0.9797, 0.9133], ["S", "2i", 0.1261, 0.7807, 0.1971], ["S", "2i", 0.1268, 0.543, 0.3305], ["S", "2i", 0.3686, 0.5193, 0.8976], ["S", "2i", 0.3702, 0.7327, 0.0278], ["S", "2i", 0.3723, 0.9556, 0.7275], ["S", "2i", 0.3753, 0.1028, 0.4391], ["S", "2i", 0.3747, 0.2196, 0.8069], ["S", "2i", 0.3753, 0.3836, 0.4767], ["S", "2i", 0.3765, 0.0178, 0.0863], ["S", "2i", 0.3756, 0.3215, 0.257], ["S", "2i", 0.3763, 0.4563, 0.67], ["S", "2i", 0.3756, 0.8163, 0.3804]], "relaxed_in": "r²SCAN", "starting_structure": "a calculated one from the Materials Project"}, "ground_state": {"method": "r²SCAN", "program": "our DFT code", "energy_above_hull_meV_per_atom": 9, "magnetic_order": "none"}, "notes_on_the_results": {"notes": ["As the Fermi level rises through the gap, the defect's charge seems to go from +4 to 0, then −2. (+4/0) lies 0.78 eV above the valence-band top and 0.85 eV below the conduction-band bottom. It takes more than one electron at once (negative U), and there the charge +3 lies 0.14 eV higher, +2 lies 0.03 eV higher and +1 lies 0.33 eV higher. (0/−2) lies 1.03 eV above the valence-band top and 0.61 eV below the conduction-band bottom. It takes more than one electron at once (negative U), and there the charge −1 lies 0.17 eV higher.", "Counting from the valence-band top, the study from r²SCAN's energies, in HSE06's gap of 1.6 eV, has (+4/0) at 0.70 eV; (0/−2) at 1.01 eV. That puts (+4/0) 0.88 eV and (0/−2) 0.57 eV below HSE06's conduction-band bottom.", "At a charge of 0, its 3 nearest Bi (at first 2.66 to 2.70 Å away) move by up to 0.5 Å outwards and 0.2 Å inwards. At a charge of −2, one Bi atom nearby moves 1.0 Å towards the site, and then has 3 S at 2.79 to 3.03 Å and 2 Bi at 3.11 to 3.17 Å, while one other Bi atom moves 0.5 Å towards the site. At a charge of +4, its 3 nearest Bi (at first 2.66 to 2.70 Å away) move by 0.4 to 0.7 Å outwards, and 5 atoms have between them formed 3 Bi–S bonds of 2.61 to 2.93 Å.", "The study in r²SCAN has these doubts, which the hybrid hasn't tested. A separate search, for the crystal's doping limits, found this defect lower, with a formation energy at the valence-band top of −0.70 eV at a charge of +2, though perhaps on another site. So a stable charge or a level may be missing or wrong here.", "The remaining notes are on the crystal's structure and ground state.", "The crystal's relaxation began in space group P1 with 68 atoms in the primitive cell, and ended within 0.03 Å of the higher symmetry of space group P-1.", "The ground state's band edges weren't searched for again with spin–orbit coupling, so its gap with that may be too wide."]}, "run_times": {"this_property": ["Our DFT code, r²SCAN DFPT permittivity and Born charges with their ground state (68 atoms, 12 k-points, further k-points of its own for the field's response): 9.2 min on 16 vCPUs (Intel Xeon).", "Our DFT code, RPA@r²SCAN dielectric matrix at one q-point with its ground state (68 atoms, 1 k-point, 6,665 empty bands, 100 eV screening cutoff): 31 min on 16 vCPUs (Intel Xeon).", "Our DFT code, DD-RSH-CAM single point (68 atoms, 4 k-points): 18 min on 32 vCPUs (Intel Xeon).", "Our DFT code, DD-RSH-CAM's screened stand-in single point with band energies (68 atoms, 4 k-points, bands at 3 k-points): 3.4 h on 32 vCPUs (Intel Xeon).", "Our DFT code, r²SCAN single point, 2 runs (68 atoms): 26 s (8 k-points) and 80 s (30 k-points) on 16 vCPUs (Intel Xeon).", "Our DFT code, HSE06 single point with band energies (68 atoms, 4 k-points, bands at 3 k-points): 3.8 h on 32 vCPUs (Intel Xeon).", "Our DFT code, r²SCAN single point with band energies (68 atoms, 18 k-points, bands at 4 k-points): 94 s on 16 vCPUs (Intel Xeon).", "Our DFT code, r²SCAN DFPT Γ-point phonons, permittivity and Born charges with their ground state (68 atoms, 12 k-points, further k-points of its own for the field's response): 79 min on 16 vCPUs (Intel Xeon).", "pydefect, finite-size charge corrections, 30 runs: 2 to 3 s each on 4 vCPUs (AMD EPYC), summing to 72 s.", "Its runs, timed or not, include those on the perfect crystal, and the semilocal search for the defect's structures."]}}